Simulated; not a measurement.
{"material": "amorphous SiO₂/largely crystalline HfO₂ with an oxide layer of 75% Y and 25% Sr", "family": "dipole layers between amorphous silica and largely crystalline hafnia", "design": {"dopant": "Sr", "codopant": "Y", "share": 75}, "added_cations_1e14_per_cm2": {"Sr": 1.81, "Y": 5.44}, "method": "Learned potentials made this structure. NEP89 quenched the two films, and PET-MAD relaxed them, and then, with every mass set to 25 u, melted the middle of the stack at 5000 K, held it at 3200 K for 4.5 ps, cooled it to 1400 K in 9 ps and then to 100 K, and relaxed it. r²SCAN at 500 eV (PAW, Γ point, dipole correction) then relaxed it for up to 12 steps, towards 0.12 eV/Å. Atoms tagged 0 stayed where the potentials put them, and those tagged 2 moved as one body. The undoped stacks' and crystalline oxides' values were calculated beforehand in the DFT code, with the same PAW files. A threshold shift is the vacuum step of a blank, which is the same stack with a layer of HfO₂, less this stack's.", "check_against_measurements": "This method missed its check: for six elements, differences between mean shifts were 0.32 V off, where 0.25 was allowed and predicting no change gives 0.44. That supports a large change's direction, and not its size. The other quantities are unchecked. Measured with Sr alone, in other stacks: the most negative of five caps of unknown dose (Kirsch et al., Applied Physics Letters, 2008), whose shifts were 0.25 to 0.6 V in size (Sivasubramani et al., VLSI Symposium 2007). Measured with Y alone, in other stacks: −0.14 V for 0.1 nm of its oxide, and −0.22 V for 0.7 nm (Zheng et al., IEEE Transactions on Electron Devices, 2022).", "limits": "There is no silicon channel, gate metal or fixed charge, and the layer was put at the interface by hand. The potentials have no explicit long-range electrostatics. PET-MAD's energies favour large dipoles more than r²SCAN's do, so it probably exaggerates differences between layers. The slab's free faces can set its gap. The melt's height is fixed by an assumed volume for each oxide, which the added thickness mostly repeats.", "note": "This is one small glass. Its step scatters from glass to glass by 0.6 to 1.2 V, depending on the layer, so only the mean of many is a prediction. A state's shares are as the DFT code divides it among the atoms, and another division would give other shares.", "zero_of_the_shifts": "The blank only adds HfO₂ to HfO₂, which should shift nothing, yet its vacuum step lies 0.26 ± 0.05 V from that of the stack with no layer, for an unknown cause. So the zero of these shifts is unsure by about that much, and those from the blank were mostly more negative than the measured ones.", "threshold_shift_of_all_cells_V": {"mean": -0.587, "standard_error": 0.08, "cells": 128, "mean_from_the_stack_with_no_layer": -0.322}, "r2SCAN": {"vacuum_step_hafnia_less_silica_eV": -1.13, "slab_gap_eV": 4.055, "highest_filled_state_shares": {"O": 0.94, "Si": 0.01, "Hf": 0.03, "Y": 0.01, "Sr": 0.0}, "lowest_empty_state_shares": {"O": 0.4, "Si": 0.0, "Hf": 0.6, "Y": 0.0, "Sr": 0.0}, "threshold_shift_V": -0.496, "largest_force_left_eV_per_angstrom": 0.116, "dopants": {"Sr": {"effective_coordination_number": 5.77, "oxygen_bond_angstrom": 2.57, "share_of_its_oxygens_on_Si": 0.8, "share_of_its_oxygens_on_Hf": 0.3}, "Y": {"effective_coordination_number": 5.12, "oxygen_bond_angstrom": 2.25, "share_of_its_oxygens_on_Si": 0.53, "share_of_its_oxygens_on_Hf": 0.63}}, "Si_O_Si_bridges": 39, "oxygens_on_one_Si": 18, "O_O_bonds": 0}, "structure_from_the_learned_potentials": {"cell_angstrom": [10.5, 10.5, 29.0], "elements": "O Si O O O O O O O O O O O Si Si Si O O Si Si O O O O Si Si O Si Si O Si O Si O O O O Si O Si Si O O O Si O O O O O Si O O O O O O O Si O Si O Si O O Si Si Si Si O O O O Hf O O O Hf O O O Hf O O Hf O O Hf Hf O O Hf O O O O Hf O O O O Hf Hf O Hf O Hf Hf O Hf O O O Hf O O Hf O O Hf O O O Hf Hf O Hf O O O O Hf Hf O O Hf O O O O O Hf O O O Y O Y O O Sr Y O Y Y O O O Y O Sr O O", "tags": "1001100011101111001100100000111001101100011111010110100111100001110011001211212221112211222111111221212222212112122211212211211122122112211122211111111111111111111", "positions_angstrom": [[4.565, 10.159, 13.841], [8.002, 7.991, 5.971], [7.133, 3.147, 7.342], [8.008, 6.38, 9.144], [3.262, 8.157, 9.893], [8.863, 3.274, 5.434], [6.727, 7.056, 5.585], [1.797, 2.548, 8.421], [9.437, 5.9, 11.273], [1.12, 2.485, 12.711], [4.666, 7.46, 12.311], [3.029, 1.208, 6.507], [10.472, 7.989, 12.505], [1.966, 0.373, 19.056], [8.29, 0.565, 13.212], [0.813, 3.947, 13.38], [7.755, 9.486, 5.31], [6.931, 1.698, 5.086], [4.782, 5.968, 11.7], [0.572, 1.208, 11.834], [6.109, 5.636, 7.718], [7.339, 0.576, 7.446], [0.166, 4.089, 9.825], [2.779, 5.827, 8.323], [5.842, 5.8, 6.13], [6.678, 1.872, 8.213], [9.803, 2.257, 7.89], [6.895, 0.259, 5.887], [4.622, 8.972, 9.391], [1.205, 4.946, 12.169], [0.382, 5.335, 10.841], [10.271, 7.116, 8.102], [10.006, 3.238, 6.572], [1.634, 0.044, 11.93], [5.047, 4.829, 12.78], [5.298, 10.439, 5.889], [6.007, 5.706, 10.565], [5.989, 0.927, 11.103], [10.113, 4.796, 7.018], [2.876, 5.554, 6.723], [8.895, 7.682, 8.761], [6.81, 1.67, 9.839], [7.095, 0.26, 12.124], [5.037, 10.073, 10.558], [9.192, 7.538, 11.653], [9.572, 1.02, 12.381], [8.03, 8.326, 7.556], [1.174, 6.589, 10.201], [1.516, 6.285, 6.138], [1.54, 9.498, 18.275], [3.467, 10.28, 15.056], [4.183, 9.732, 8.055], [5.034, 1.907, 11.897], [0.881, 2.665, 5.922], [4.234, 6.1, 6.0], [9.147, 8.387, 10.194], [2.267, 9.344, 14.389], [3.492, 5.662, 10.766], [2.7, 6.59, 9.738], [3.01, 3.944, 6.53], [10.464, 6.344, 6.679], [6.355, 4.455, 5.315], [4.367, 0.51, 7.093], [7.895, 1.518, 14.459], [0.282, 1.529, 10.27], [6.414, 6.364, 9.14], [2.219, 2.569, 6.841], [7.271, 3.165, 5.73], [0.349, 2.624, 9.136], [5.733, 7.854, 9.109], [9.401, 7.14, 5.672], [5.075, 1.674, 7.995], [7.746, 3.978, 16.787], [9.16, 10.0, 23.487], [3.667, 4.695, 19.765], [9.178, 9.198, 19.07], [5.66, 8.536, 22.093], [9.19, 5.711, 19.836], [2.16, 0.759, 21.907], [2.161, 3.284, 22.095], [7.411, 0.793, 23.862], [5.765, 5.164, 16.208], [5.608, 4.332, 18.24], [7.171, 9.617, 16.381], [7.41, 7.417, 22.383], [3.909, 6.044, 23.854], [0.394, 7.239, 20.127], [3.948, 3.084, 18.574], [2.161, 10.001, 23.488], [3.912, 8.852, 23.914], [9.158, 0.753, 21.904], [5.38, 0.59, 19.853], [4.031, 2.118, 20.334], [0.408, 4.636, 19.786], [3.426, 10.306, 19.574], [9.82, 9.121, 16.508], [7.275, 2.944, 18.358], [3.911, 0.794, 23.858], [2.161, 8.534, 22.096], [3.923, 9.64, 16.443], [5.661, 6.01, 21.902], [1.973, 5.814, 19.848], [3.91, 2.169, 22.387], [9.16, 3.279, 22.098], [5.661, 4.753, 23.483], [7.407, 3.603, 23.913], [3.909, 7.42, 22.385], [1.54, 2.41, 16.238], [7.409, 8.851, 23.91], [2.18, 5.556, 16.185], [0.091, 1.213, 15.828], [0.412, 3.6, 23.913], [2.049, 6.73, 17.986], [5.661, 10.002, 23.487], [9.162, 8.53, 22.095], [0.408, 6.042, 23.863], [9.163, 0.505, 19.701], [5.43, 3.591, 15.175], [9.164, 6.003, 21.902], [0.214, 8.026, 17.906], [2.155, 6.008, 21.904], [3.911, 3.603, 23.913], [8.617, 1.367, 17.923], [8.663, 0.371, 16.013], [0.41, 7.414, 22.388], [7.807, 4.297, 19.713], [5.535, 5.904, 19.721], [7.218, 6.163, 15.247], [0.411, 8.85, 23.914], [7.41, 6.044, 23.854], [4.012, 6.143, 15.769], [2.16, 4.752, 23.486], [7.409, 2.166, 22.388], [7.358, 6.954, 20.183], [3.947, 7.181, 20.199], [0.411, 2.165, 22.387], [5.66, 3.286, 22.092], [5.617, 6.884, 17.959], [5.541, 1.794, 18.224], [0.55, 4.155, 16.642], [5.663, 0.76, 21.906], [9.161, 4.751, 23.487], [0.408, 0.791, 23.858], [0.611, 0.927, 19.845], [9.852, 4.33, 13.948], [7.393, 8.26, 18.01], [9.172, 6.583, 17.973], [4.174, 2.941, 13.648], [7.823, 7.412, 12.46], [5.866, 9.388, 19.065], [7.587, 4.955, 12.795], [3.28, 9.254, 12.318], [8.742, 9.744, 14.084], [0.224, 8.698, 14.474], [9.28, 5.233, 15.958], [2.031, 4.023, 14.506], [0.57, 6.87, 15.822], [3.03, 1.393, 15.134], [3.888, 8.502, 18.228], [2.31, 1.66, 18.061], [6.433, 8.43, 14.162], [7.379, 1.545, 20.2], [3.039, 3.903, 17.017]]}, "structure_after_r2SCAN": {"cell_angstrom": [10.5, 10.5, 29.0], "elements": "O Si O O O O O O O O O O O Si Si Si O O Si Si O O O O Si Si O Si Si O Si O Si O O O O Si O Si Si O O O Si O O O O O Si O O O O O O O Si O Si O Si O O Si Si Si Si O O O O Hf O O O Hf O O O Hf O O Hf O O Hf Hf O O Hf O O O O Hf O O O O Hf Hf O Hf O Hf Hf O Hf O O O Hf O O Hf O O Hf O O O Hf Hf O Hf O O O O Hf Hf O O Hf O O O O O Hf O O O Y O Y O O Sr Y O Y Y O O O Y O Sr O O", "tags": "1001100011101111001100100000111001101100011111010110100111100001110011001211212221112211222111111221212222212112122211212211211122122112211122211111111111111111111", "positions_angstrom": [[4.626, 9.944, 13.8], [8.002, 7.991, 5.971], [7.133, 3.147, 7.342], [8.018, 6.365, 9.133], [3.299, 8.093, 9.89], [8.863, 3.274, 5.434], [6.727, 7.056, 5.585], [1.797, 2.548, 8.421], [9.435, 5.809, 11.231], [1.133, 2.298, 12.531], [4.688, 7.282, 12.314], [3.029, 1.208, 6.507], [10.444, 7.842, 12.509], [1.922, -0.125, 18.899], [8.354, 0.29, 13.166], [0.805, 3.719, 13.249], [7.755, 9.486, 5.31], [6.931, 1.698, 5.086], [4.78, 5.809, 11.673], [0.627, 0.978, 11.705], [6.109, 5.636, 7.718], [7.339, 0.576, 7.446], [0.153, 3.991, 9.85], [2.779, 5.827, 8.323], [5.842, 5.8, 6.13], [6.678, 1.872, 8.213], [9.803, 2.257, 7.89], [6.895, 0.259, 5.887], [4.64, 8.928, 9.357], [1.213, 4.83, 12.148], [0.387, 5.256, 10.833], [10.271, 7.116, 8.102], [10.006, 3.238, 6.572], [1.781, -0.099, 11.707], [5.044, 4.634, 12.714], [5.298, 10.439, 5.889], [5.996, 5.608, 10.519], [6.045, 0.82, 11.062], [10.113, 4.796, 7.018], [2.876, 5.554, 6.723], [8.895, 7.682, 8.761], [6.838, 1.635, 9.824], [7.185, 0.154, 12.028], [5.102, 9.988, 10.522], [9.167, 7.433, 11.633], [9.727, 0.603, 12.405], [8.03, 8.326, 7.556], [1.178, 6.522, 10.21], [1.516, 6.285, 6.138], [1.467, 9.02, 18.102], [3.507, 10.009, 14.993], [4.183, 9.732, 8.055], [5.074, 1.767, 11.864], [0.881, 2.665, 5.922], [4.234, 6.1, 6.0], [9.144, 8.347, 10.211], [2.315, 9.102, 14.268], [3.474, 5.564, 10.75], [2.704, 6.537, 9.75], [3.01, 3.944, 6.53], [10.464, 6.344, 6.679], [6.355, 4.455, 5.315], [4.367, 0.51, 7.093], [7.986, 1.232, 14.428], [0.206, 1.379, 10.186], [6.427, 6.333, 9.137], [2.219, 2.569, 6.841], [7.271, 3.165, 5.73], [0.347, 2.55, 9.133], [5.754, 7.819, 9.087], [9.401, 7.14, 5.672], [5.075, 1.674, 7.995], [7.711, 3.635, 16.709], [9.106, 9.414, 23.324], [3.619, 4.163, 19.642], [9.121, 8.736, 18.985], [5.606, 7.951, 21.931], [9.14, 5.188, 19.679], [2.106, 0.174, 21.744], [2.107, 2.699, 21.932], [7.356, 0.208, 23.7], [5.756, 4.808, 16.128], [5.543, 3.852, 18.109], [7.098, 9.27, 16.334], [7.355, 6.832, 22.22], [3.854, 5.458, 23.692], [0.329, 6.681, 19.988], [3.9, 2.582, 18.418], [2.106, 9.416, 23.325], [3.857, 8.266, 23.752], [9.104, 0.168, 21.741], [5.347, 0.082, 19.674], [3.98, 1.584, 20.158], [0.348, 4.097, 19.565], [3.375, 9.791, 19.398], [9.669, 8.643, 16.44], [7.222, 2.494, 18.208], [3.856, 0.208, 23.695], [2.106, 7.949, 21.933], [3.918, 9.31, 16.363], [5.607, 5.425, 21.739], [1.92, 5.262, 19.688], [3.856, 1.583, 22.225], [9.106, 2.694, 21.936], [5.606, 4.168, 23.321], [7.353, 3.018, 23.75], [3.854, 6.835, 22.222], [1.454, 1.951, 16.134], [7.355, 8.266, 23.747], [2.14, 5.13, 16.067], [0.15, 0.58, 15.665], [0.357, 3.015, 23.75], [2.013, 6.252, 17.885], [5.607, 9.417, 23.324], [9.108, 7.945, 21.932], [0.353, 5.456, 23.7], [9.131, 0.042, 19.564], [5.38, 3.218, 15.133], [9.109, 5.418, 21.74], [0.166, 7.526, 17.768], [2.1, 5.423, 21.742], [3.857, 3.018, 23.75], [8.646, 0.987, 17.798], [8.613, -0.035, 15.95], [0.356, 6.829, 22.226], [7.749, 3.772, 19.608], [5.481, 5.404, 19.576], [7.187, 5.806, 15.121], [0.357, 8.265, 23.752], [7.355, 5.459, 23.692], [3.96, 5.746, 15.701], [2.106, 4.167, 23.324], [7.355, 1.581, 22.226], [7.308, 6.43, 20.032], [3.903, 6.655, 20.035], [0.356, 1.58, 22.224], [5.606, 2.7, 21.93], [5.608, 6.394, 17.801], [5.51, 1.311, 18.057], [0.442, 3.683, 16.427], [5.609, 0.174, 21.743], [9.106, 4.166, 23.324], [0.354, 0.206, 23.696], [0.581, 0.44, 19.712], [9.816, 4.033, 13.777], [7.372, 7.803, 17.882], [9.112, 6.107, 17.839], [4.138, 2.728, 13.568], [7.764, 7.261, 12.364], [5.792, 8.855, 18.93], [7.579, 4.805, 12.662], [3.337, 9.074, 12.262], [8.659, 9.416, 14.021], [0.25, 8.512, 14.474], [9.231, 4.865, 15.816], [2.016, 3.741, 14.375], [0.567, 6.526, 15.761], [3.02, 1.106, 15.055], [3.837, 7.995, 18.056], [2.244, 1.168, 17.91], [6.4, 8.149, 14.132], [7.315, 1.024, 20.04], [2.896, 3.472, 16.952]]}, "run_times": ["melt and quench of 2 cells with the learned potential PET-MAD, 64 runs (163 atoms): 2,223 to 6,086 s each on 4 vCPUs (AMD EPYC, Intel Xeon).", "r²SCAN relaxation, 128 runs (163 atoms): 107 to 1,267 s each on 16 vCPUs (AMD EPYC, Intel Xeon).", "HSE06 single point, 4 runs (163 atoms): 440 to 743 s each on 16 vCPUs (AMD EPYC)."]}